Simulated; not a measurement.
{"formula": "Hg2Cd2ZnSe5", "space_group": "I-4m2", "property": "Seebeck coefficient against doping and temperature", "of": {"carriers": "holes"}, "method": {"name": "Boltzmann equation at a constant relaxation time, on r²SCAN's bands with spin–orbit coupling and without rVV10", "program": "The DFT code and BoltzTraP2 26.3.1", "known_error": "In our tests on 18 doped crystals with gaps under 1 eV in r²SCAN, it missed 76 measured coefficients by 24 μV/K in the median, and nine in ten by under 100. Our checks add no k-points between the lines that a note describes, so a value can occasionally be off by several times what they show, above all where many bands cross near an edge, as in a supercell."}, "notes": ["The undoped values hang on the gap, and the coefficient above all on the assumption that electrons and holes have the same relaxation time. At 300 K they hold only for a perfect crystal, since a real one's defects can outnumber so few carriers.", "Each mass is that of one parabolic band with as many holes and the same conductivity or Seebeck coefficient. Those are of the holes alone, and count the undoped crystal's own among them.", "The values without an axis are for grains of all orientations side by side.", "While one sign of carrier conducts, the coefficient depends on how the relaxation time changes with energy, and not on its length. The second set of values has scattering in proportion to the density of states, which in doped crystals missed measurements by more, nearly always falling short, and sometimes had the wrong sign.", "The highest power factor is sought among the dopings of 10¹⁷ to 10²¹ per cm³ that give the coefficient the carriers' own sign, and leave the Fermi level within 0.5 eV of the gap.", "Doping only moves the Fermi level in the static crystal's bands, which is crude at 10²¹ per cm³. Phonon drag and polarons are left out, and whether the crystal can be so doped or so heated isn't calculated."], "caution": "Some of these results are doubtful; see the notes after them.", "values": {"net_doping_per_cm3": [1e+18, 1e+19, 1e+20, 1e+21], "seebeck_coefficient_microvolt_per_K": {"300 K": [461, 283, 136, 40], "600 K": [-109, 344, 220, 81], "900 K": [-128, 64, 266, 117]}, "seebeck_coefficient_with_scattering_by_density_of_states_microvolt_per_K": {"300 K": [156, 136, 61, 27], "600 K": [-214, -275, 84, 48], "900 K": [-120, -184, -141, 62]}, "seebeck_coefficient_by_axis_microvolt_per_K": {"a": {"300 K": [465, 288, 146, 39], "600 K": [-75, 362, 227, 77], "900 K": [-106, 111, 271, 112]}, "c": {"300 K": [445, 261, 81, 61], "600 K": [-211, 231, 158, 126], "900 K": [-184, -120, 219, null]}}, "conductivity_over_relaxation_time_1e18_per_ohm_m_s": {"300 K": [0.039, 0.36, 3.0, 24], "600 K": [0.18, 0.31, 2.7, 23], "900 K": [0.89, 0.62, 2.6, 23]}, "conductivity_over_relaxation_time_by_axis_1e18_per_ohm_m_s": {"a": {"300 K": [0.048, 0.44, 3.8, 33], "600 K": [0.21, 0.4, 3.6, 32], "900 K": [0.97, 0.74, 3.5, 31]}, "c": {"300 K": [0.021, 0.2, 1.4, 4.0], "600 K": [0.14, 0.13, 0.88, 4.7], "900 K": [0.73, 0.38, 0.74, null]}}, "undoped_seebeck_coefficient_microvolt_per_K": {"300 K": -354, "600 K": -186, "900 K": -137}, "undoped_seebeck_coefficient_with_scattering_by_density_of_states_microvolt_per_K": {"300 K": -370, "600 K": -167, "900 K": -111}, "undoped_seebeck_coefficient_by_axis_microvolt_per_K": {"a": {"300 K": -342, "600 K": -172, "900 K": -120}, "c": {"300 K": -386, "600 K": -225, "900 K": -182}}, "undoped_conductivity_over_relaxation_time_1e18_per_ohm_m_s": {"300 K": 0.01, "600 K": 0.28, "900 K": 0.98}, "undoped_conductivity_over_relaxation_time_by_axis_1e18_per_ohm_m_s": {"a": {"300 K": 0.011, "600 K": 0.31, "900 K": 1.1}, "c": {"300 K": 0.0082, "600 K": 0.23, "900 K": 0.82}}, "undoped_carriers_of_each_sign_per_cm3": {"300 K": 1.8e+16, "600 K": 6.7e+17, "900 K": 3.1e+18}, "fermi_level_below_the_valence_band_top_eV": {"300 K": [-0.06, 0.0, 0.08, 0.29], "600 K": [-0.2, -0.09, 0.04, 0.28], "900 K": [-0.28, -0.2, -0.01, 0.26]}, "conductivity_mass_in_electron_masses": {"300 K": [0.73, 0.78, 0.94, 1.2], "600 K": [0.97, 0.98, 1.0, 1.2], "900 K": [1.1, 1.1, 1.1, 1.2]}, "seebeck_mass_in_electron_masses": {"300 K": [0.81, 0.89, 1.1, 1.4], "600 K": [1.1, 1.2, 1.2, 1.4], "900 K": [1.3, 1.3, 1.3, 1.4]}, "highest_power_factor_over_relaxation_time_1e10_W_per_m_K2_s": {"300 K": 5.5, "600 K": 16, "900 K": 31}, "doping_at_that_power_factor_per_cm3": {"300 K": 1e+20, "600 K": 4e+20, "900 K": 1e+21}, "seebeck_coefficient_at_that_power_factor_microvolt_per_K": {"300 K": 123, "600 K": 124, "900 K": 119}, "gap_of_these_bands_eV": 0.23}, "structure": {"cell": {"a": 4.239, "c": 30.427}, "sites": [["Hg", "4e", 0, 0, 0.1977], ["Cd", "4e", 0, 0, 0.406], ["Zn", "2a", 0, 0, 0], ["Se", "2c", 0, 0.5, 0.25], ["Se", "4f", 0, 0.5, 0.0424], ["Se", "4f", 0, 0.5, 0.6452]], "relaxed_in": "r²SCAN+rVV10", "starting_structure": "a calculated one, made by putting other elements into a structure from the Materials Project or the Crystallography Open Database and relaxing it with the learned potential PET-OMat"}, "ground_state": {"method": "r²SCAN+rVV10", "program": "dft", "energy_above_hull_meV_per_atom": 23, "magnetic_order": "none"}, "notes_on_the_results": {"notes": ["The undoped crystal's own electrons and holes change the coefficient by 10 μV/K or more up to 10¹⁹ per cm³ at 600 K and up to 10²⁰ at 900 K, and the second set's often at heavier doping and lower temperature too. Those values, of which some even have their sign reversed, hang on the gap, and on giving electrons and holes the same relaxation time. r²SCAN usually makes a gap too narrow. HSE06 gives these bands a gap of 0.68 eV.", "The bands have a gap of 0.23 eV, against a gap of 0.32 eV without spin–orbit coupling.", "The sums count the calculated bands' states within 1.2 eV of the band edges, with BoltzTraP2's limit on the Fermi function's argument (fd._FD_XMAX) set to 60. For the second set, our script finds the mean squared velocity at each energy in bins of 0.005 meV, on up to eight randomly shifted k-meshes.", "BoltzTraP2 interpolated the bands from 222 k-points that symmetry leaves distinct, and misses further points near the edges by about 1 meV. The crystal's lattice planes lie up to 15.2 Å apart, so each k-point near a band edge was put on a line of 12 across the zone, at right angles to those planes. As a check, the sums were repeated with lines of half as many, and with a Fourier series that is smoother from one line to the next, and on a coarser mesh of the interpolated bands, each time with other random shifts. That changes the given tables of Seebeck coefficients and conductivities by 5% or less, with a coefficient's size taken as at least 86 μV/K and at most 500. Any that it changes by over 5%, or doesn't give, is null, as is an axis's coefficient wherever its conductivity is. So is any mass or power factor that rests on one, or itself changes by over 10%, or whose best doping isn't settled.", "The remaining notes are on the crystal's structure and ground state.", "In r²SCAN+rVV10, a gap as narrow as this crystal's is often half the real one, or less."]}, "run_times": {"this_property": ["r²SCAN single point, 2 runs (10 atoms): 13 s (49 k-points) and 24 s (243 k-points) on 4 vCPUs (AMD EPYC).", "r²SCAN single point with band energies, 3 runs (10 atoms, 81 k-points): from 18 s (bands at 3 k-points) to 37 s (bands at 60 k-points) on 4 vCPUs (AMD EPYC), summing to 73 s.", "r²SCAN+SOC single point with band energies, 4 runs (10 atoms, 81 k-points): from 23 s (bands at 7 k-points) to 68 s (bands at 64 k-points) on 16 vCPUs (AMD EPYC), summing to 2.5 min.", "r²SCAN+SOC single point with band energies (10 atoms, 81 k-points, bands at 138 k-points): 4.2 min on 4 vCPUs (Intel Xeon).", "BoltzTraP2, band interpolation and Boltzmann transport, 4 runs (10 atoms, 16 bands): from 32 s to 63 s (both of those: 222 irreducible k-points) on 4 vCPUs (Intel Xeon), summing to 3.3 min.", "Together these used 78 vCPU-minutes."]}}